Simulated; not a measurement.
{"formula": "AmTa4O11", "space_group": "P6_322", "property": "magnetic ground state among collinear orders", "method": {"name": "r²SCAN", "program": "dft", "known_error": "On compounds of Ce, Yb and the actinides in our tests, it told rightly whether a magnet has a net moment or is an antiferromagnet in 29 of 41, and gave moments to 30 of 43 that have no magnetic order."}, "notes": ["The moments are spins alone, and a site's is that within a sphere whose radius is about 0.4 of its atom's shortest bond.", "A label such as Ta1 counts that element's sites, in the structure's order.", "The values with spin–orbit coupling rest on a further run, with no atom moved and the spins started along c. All the others leave it out.", "The polarisation is averaged over about 0.1 eV.", "Nearly all the compounds of Am from which the hull is built are copies of like elements' compounds, so a missing competing phase is likelier than usual.", "A partly filled 5f shell has several states in r²SCAN, and a calculation can end in one that is up to 0.1 eV per atom above the lowest, with another gap and another ranking of the magnetic orders. In our tests against measurement, r²SCAN bound trivalent americium too weakly, by about 0.8 eV for each Am atom, and tetravalent by 0.4. So it can make americium divalent where it really isn't.", "The moments on americium are the spins alone, without the orbital moment. In trivalent americium, the usual kind, the orbital moment cancels the spin, so americium may really have no moment.", "Without a U, r²SCAN can turn an insulating oxide or halide with moments into a metal.", "r²SCAN can give a metal moments that are too large, or that the real one lacks, and can choose the wrong order."], "caution": "Some of these results are doubtful; see the notes after them.", "values": {"magnetic_order": "ferromagnetic", "kind_of_order_is_decided_in_this_method": false, "net_moment_μB_per_formula_unit": 6.99, "magnetisation_T": 0.39, "site_moments_μB": {"Am": 6.06, "Ta1": 0.05, "Ta2": 0.04}, "spin_polarisation_at_fermi_level_percent": 61, "with_spin_orbit": {"sizes_of_spin_moments_μB": {"Am": 5.83}, "net_spin_moment_μB_per_formula_unit": 6.75}, "without_it_on_the_same_k_points": {"sizes_of_spin_moments_μB": {"Am": 6.06}, "net_spin_moment_μB_per_formula_unit": 7.0}, "list_of_orders": [{"order": "spins opposed in 2/3 of the Am–Am pairs at 6.26 Å and 2/3 at 7.17 Å", "energy_meV_per_magnetic_atom": -0.6}, {"order": "spins opposed in 2/3 of the Am–Am pairs at 6.26 Å and 1/3 at 7.17 Å", "energy_meV_per_magnetic_atom": -0.3}, {"order": "spins opposed in none of the Am–Am pairs at 6.26 Å and all at 7.17 Å", "energy_meV_per_magnetic_atom": -0.1}, {"order": "parallel spins", "energy_meV_per_magnetic_atom": 0}]}, "structure": {"cell": {"a": 6.258, "c": 12.389}, "sites": [["Am", "2c", "1/3", "2/3", 0.25], ["Ta", "2d", "1/3", "2/3", 0.75], ["Ta", "6g", 0.6436, 0, 0], ["O", "4f", "1/3", "2/3", 0.0336], ["O", "6g", 0.2447, 0, 0], ["O", "12i", 0.0592, 0.4344, 0.6548]], "relaxed_in": "r²SCAN", "starting_structure": "a guess, made by putting other elements into another crystal's structure, with its cell estimated from like compounds, by learned potentials and a fit to DFT's volumes"}, "ground_state": {"method": "r²SCAN", "program": "dft", "energy_above_hull_meV_per_atom": 0}, "notes_on_the_results": {"notes": ["By their coarse meshes of k-points, the list's energies can be several meV off.", "The magnetic order is undecided, since the lowest states are too close to rank with confidence. One of them has opposed spins and no net moment, and the values are for another.", "This is the lowest state found from 14 collinear starts. The list's distances and energies, per Am, are from rougher runs with fewer k-points, on the structure relaxed from parallel spins. The differences below zero are too small for those runs to tell, and the lowest had no final run. The list leaves out further states, from +0.5 up.", "The minority spin has a gap of 4.14 eV, with the Fermi level within 0.05 eV of its upper edge. r²SCAN puts the filled 5f levels of americium too high and the empty ones too low, which can close a gap, and then makes its magnetic order and spin polarisation unreliable."]}}